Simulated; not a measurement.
{"material": "amorphous B₇₀Al₃₀ oxynitride with 32% N", "nominal_atomic_percent": {"Al": 13.08, "B": 30.53, "N": 18.05, "O": 38.35}, "how_its_cells_were_made": "The learned potential PET-MAD-S 1.6 cooled 6 melts of about 102 atoms (starting temperature 3200 to 3700 K) at 89 to 100 K/ps, with its pressure corrected to DFT's, to 45% of their starting temperature, and then to 300 K in a few ps. VASP, in r²SCAN+rVV10 without spin, then relaxed each glass's atoms and volume at 0 K. Springs kept the hot anions from pairing. So fast a quench leaves more disorder than a real glass has, and the composition may really crystallise or unmix.", "cell": "Number 3 of 6. One cell's values scatter about the glass's.", "atoms_in_the_cell": {"Al": 14, "B": 31, "N": 19, "O": 39}, "structure": {"method": "A learned potential's quench, last relaxed in r²SCAN+rVV10 by our DFT code.", "cubic_cell_side_angstrom": 10.388, "positions_angstrom": {"Al": [[7.75, 9.76, 1.66], [8.85, 2.26, 3.93], [3.87, 1.44, 2.03], [0.39, 3.54, 6.68], [4.97, 10.12, 0.26], [3.01, 0.14, 4.58], [0.95, 8.33, 9.38], [3.78, 9.22, 8.12], [8.17, 5.58, 2.75], [5.24, 1.45, 7.57], [0.27, 4.02, 0.83], [4.6, 3.72, 6.14], [6.43, 1.77, 10.31], [9.07, 3.17, 9.22]], "B": [[7.52, 5.78, 6.55], [10.18, 10.31, 10.33], [4.84, 3.56, 1.21], [3.23, 6.27, 2.74], [2.22, 0.08, 10.14], [5.61, 6.59, 1.73], [7.53, 7.44, 0.47], [7.29, 3.17, 6.09], [9.1, 1.62, 1.31], [4.12, 6.45, 7.48], [8.8, 4.48, 4.98], [2.96, 8.14, 5.99], [1.08, 7.54, 1.98], [7.34, 8.19, 6.56], [5.52, 10.04, 3.31], [5.56, 9.84, 5.72], [2.41, 3.66, 1.6], [2.66, 3.46, 9.42], [2.46, 2.29, 7.32], [8.28, 7.0, 8.46], [3.54, 6.0, 5.14], [9.13, 5.68, 10.35], [8.83, 9.54, 8.21], [8.76, 1.53, 6.9], [7.58, 9.3, 4.42], [4.6, 4.98, 9.55], [1.29, 2.07, 3.24], [9.55, 7.89, 3.66], [0.47, 5.52, 8.54], [5.22, 7.37, 9.73], [3.99, 4.05, 3.57]], "N": [[2.48, 1.29, 3.3], [6.09, 7.25, 0.51], [8.11, 8.3, 7.79], [7.57, 4.54, 5.81], [4.76, 6.27, 8.88], [2.3, 9.59, 9.05], [4.09, 5.46, 6.39], [5.4, 2.31, 1.28], [2.02, 3.83, 0.25], [9.82, 9.52, 9.23], [6.87, 9.26, 5.68], [4.83, 10.21, 4.56], [3.68, 3.63, 2.17], [8.36, 6.75, 9.87], [6.92, 9.79, 3.26], [3.57, 5.36, 3.86], [8.17, 2.07, 5.67], [9.96, 4.81, 9.54], [3.6, 7.73, 7.19]], "O": [[8.21, 5.83, 7.71], [4.87, 8.71, 9.49], [4.25, 6.8, 1.97], [6.96, 6.93, 6.09], [2.13, 2.42, 8.65], [1.0, 0.4, 0.34], [0.28, 8.18, 2.91], [3.82, 4.02, 8.93], [1.57, 2.32, 6.32], [0.12, 1.82, 3.84], [8.54, 4.06, 3.66], [7.45, 2.77, 9.4], [8.52, 0.32, 7.47], [1.13, 4.71, 7.68], [8.19, 8.11, 1.42], [1.04, 7.84, 0.68], [3.32, 0.59, 0.44], [1.93, 6.53, 2.46], [2.46, 9.42, 5.8], [9.24, 5.24, 1.31], [4.6, 3.25, 4.47], [1.25, 3.34, 2.4], [8.92, 8.93, 4.33], [9.03, 6.64, 3.78], [6.48, 5.91, 2.52], [4.75, 10.17, 2.15], [6.74, 0.04, 0.41], [9.68, 2.55, 0.48], [6.1, 2.86, 6.8], [0.6, 6.86, 8.53], [3.79, 2.25, 6.94], [9.55, 2.51, 7.63], [8.27, 1.83, 2.32], [5.22, 1.06, 9.21], [2.93, 7.23, 4.97], [5.12, 4.66, 0.38], [10.04, 4.44, 5.43], [5.0, 10.17, 7.01], [9.22, 0.28, 0.96]]}}, "density": {"method": "The volume that VASP's r²SCAN+rVV10 gave after the learned potential's quench.", "known_error": "It was 4% from the measured density (root mean square) in 45 oxide glasses and dense films.", "g_per_cm3": 2.37}, "thermal_conductivity": {"method": "Calculated by the harmonic theory of Allen and Feldman, in r²SCAN+rVV10 without spin, by our plane-wave PAW DFT code. That relaxed the cell's atoms again at its volume, to 0.003 eV/Å, and found its force constants by perturbation theory, at 500 eV and Γ. They were interpolated to 4×4×4 wavevectors, with the long-ranged forces of the Born charges. A mode's diffusivity sums its couplings to the others by the heat flux, and we gave that sum's delta function a Gaussian's standard deviation of 2 meV, which is four spacings of the lower half of the modes. The modes have Bose–Einstein statistics, and the structure is frozen at every temperature. Anharmonicity, the long free paths of sound waves, any electrons' heat and a film's interfaces are left out.", "known_error": "It usually reads low, and it failed its check on films. For about 55 bulk oxide glasses at room temperature, it gave a median 0.8 of the measured value, and 0.65 to 1.1 for eight in ten. About a quarter of those were measured as diffusivities, which we multiplied by our own heat capacities. For 19 oxide and nitride films the median was 0.8 too, but that range was 0.5 to 1.6, and it predicted the changes between one laboratory's films no better than assuming none. In–Zn and In–Ga–Zn oxides read 0.45 to 0.75, and no oxide of Hf or Zr could be checked. Other temperatures are nearly unchecked, and the cold values can be much lower still, as Si₃N₄'s was at 100 K.", "at_300_k_w_per_m_k": 0.984, "along_x_y_and_z_at_300_k_w_per_m_k": [0.902, 0.955, 1.1], "by_temperature_w_per_m_k": {"100 K": 0.418, "150 K": 0.613, "200 K": 0.765, "250 K": 0.886, "300 K": 0.984, "400 K": 1.13, "500 K": 1.23, "600 K": 1.31}}, "dielectric_response": {"method": "Perturbation theory in r²SCAN+rVV10 by our DFT code, on a shifted 2×2×2 mesh, with the ions' part from the harmonic modes at Γ. One soft mode can dominate that part in a cell.", "known_error": "These weren't themselves checked against measurements. In 356 oxide cells both constants were a median 2% above those of a method in VASP, whose static constant erred by about 25% against measured oxides. That one was 1.6 to 1.8 times too high for five of nine films with much La or Zr, and only 0.4 to 0.6 of the four highest measured constants, those of Nb₂O₅, SrTa₂O₆, LaLuO₃ and a bismuth borate.", "electronic_dielectric_constant": 2.85, "static_dielectric_constant": 5.55, "mean_born_charges_e": {"Al": 2.79, "B": 2.14, "N": -1.97, "O": -1.74}}, "run_times": ["r²SCAN+rVV10 relaxation, perturbation theory with a field and Allen–Feldman sums in our DFT code (103 atoms): 579 s on 16 vCPUs (AMD EPYC)."]}